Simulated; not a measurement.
{"material": "amorphous Si₀.₇Ta₀.₃O₂.₁₅ on InP", "family": "amorphous insulators on silicon, germanium and other cubic channels", "design": {"channel": "InP", "host": "Si", "guest": "Ta", "share": 0.3, "nitrogen": 0}, "what": "one periodic stack of amorphous Si₀.₇Ta₀.₃O₂.₁₅ and InP(001), with two interfaces", "formula": "In48Ta14O113P40Si33", "method": "A stack is periodic, with two abrupt interfaces on InP(001), and has no native oxide, interlayer, hydrogen or fixed charge. Both of the channel's faces end in In. The insulator has just enough extra anions to take the electrons of the faces' cut bonds. The insulator was melted and quenched between the faces by the learned potential PET-MAD, with every mass set to 25 u, under restraints that keep the channel whole, its back bonds free of anions, the anions apart and the film unpolarised. Then r²SCAN relaxed it for up to about eight steps at one k-point, with the channel's inner planes held, and lined up the two sides by the potentials at their atoms. The insulator's edges are medians over 6 cells of the glass alone, which PET-MAD quenched and r²SCAN relaxed. They are from PBE0 with 1/ε∞ of exact exchange, in one snapshot of PET-MAD's zero-point and 300 K vibrations. The channel's edges are HSE06's at r²SCAN's lattice, with the valence edge raised as spin–orbit coupling raises r²SCAN's. The code is our DFT code, but for the channel's lattice and spin–orbit shift and the glass's ε∞, which are VASP's.", "check_against_measurements": {"summary": "This method failed its check, against internal photoemission from one group on 12 channels and photoemission from seven groups on silicon. Between channels, a change in the insulator's conduction edge over the channel's valence edge was 0.68 eV off (root mean square), where 0.5 was allowed and predicting no change gives 0.70. A change of insulator was 0.69 eV off for electrons, against 0.64, and 0.87 for holes, against 0.92. Without silica, both were about twice as far off as predicting no change. Against internal photoemission, the conduction edges of insulators other than silica lay 0.5 eV too low on silicon, on average, and 0.5 eV too high on germanium. Barriers for holes were 0.7 eV too high on average, and Al₂O₃'s and HfO₂'s on silicon 0.9 to 2.3 eV too high. Nine of the alloy channels weren't compared, SiGe among them. The channel's gap, which the barrier for electrons subtracts, is unchecked, as are the density, the permittivity and the bonds.", "properties": {}}, "caveats": ["The potential feels no long-range field, and it sets where the ions near the interface end up, and so the interface's dipole. Melting eight pairs again in r²SCAN moved their mean barriers by up to 0.7 eV, and the standard errors leave that out.", "A stack has a gap if r²SCAN gives it over 0.3 eV at its one k-point. The others are averaged in, and the mean is unsound if they are the majority.", "By our own rule, a cell is partly crystallised if its cations' strongest Bragg peak is over half a perfect crystal's. Glassy ones have 0.15 to 0.4 of it, and some lie between.", "The hybrid's gaps of these glasses can miss those of real films by about 2 eV either way. Silica's is 9.9 eV against a measured 8.9 (Afanas'ev and Stesmans, 2000)."], "this_stack": {"electron_barrier_ev": 2.8, "hole_barrier_ev": 3.907, "r2scan_gap_at_one_k_point_ev": 1.634}, "mean_of_all_stacks": {"electron_barrier_ev": 2.918, "hole_barrier_ev": 3.788, "percent_with_a_gap": 100.0}, "partly_crystallised": false, "strongest_bragg_peak_of_the_cations": 0.198, "mean_atom_of_the_channel_faces": {"bonds_to_insulator_anions": 2.625, "bonds_to_insulator_cations": 0.188, "bonds_along_the_face": 0.0, "share_with_under_four_bonds": 0.0}, "largest_force_left_ev_angstrom": 0.237, "quench_ps": 13.8, "structure_from_learned_potential": {"lattice_angstrom": [[11.81, 0.0, 0.0], [0.0, 11.81, 0.0], [0.0, 0.0, 33.845]], "sites_fractional": [["In", 0.9833, 0.9938, 0.4327], ["In", 0.2697, 0.2401, 0.4364], ["In", 0.0452, 0.53, 0.4359], ["In", 0.2483, 0.7875, 0.4362], ["In", 0.509, 0.9748, 0.4343], ["In", 0.7384, 0.2732, 0.4358], ["In", 0.5007, 0.5235, 0.4302], ["In", 0.7448, 0.7295, 0.4252], ["P", 0.1369, 0.3713, 0.3968], ["P", 0.3872, 0.1123, 0.3926], ["P", 0.1132, 0.8807, 0.3883], ["P", 0.3615, 0.6406, 0.3915], ["P", 0.6202, 0.3895, 0.3894], ["P", 0.8671, 0.1399, 0.3954], ["P", 0.6305, 0.8721, 0.3854], ["P", 0.8933, 0.6187, 0.3896], ["In", 0.0016, 0.2545, 0.3508], ["In", 0.2515, 1.0, 0.3485], ["In", 0.0007, 0.7511, 0.3458], ["In", 0.2506, 0.5017, 0.3491], ["In", 0.5007, 0.2496, 0.349], ["In", 0.7549, 0.0086, 0.3485], ["In", 0.4962, 0.748, 0.3472], ["In", 0.7555, 0.5026, 0.3473], ["P", 0.125, 0.125, 0.3053], ["P", 0.375, 0.375, 0.3053], ["P", 0.125, 0.625, 0.3053], ["P", 0.375, 0.875, 0.3053], ["P", 0.625, 0.125, 0.3053], ["P", 0.875, 0.375, 0.3053], ["P", 0.625, 0.625, 0.3053], ["P", 0.875, 0.875, 0.3053], ["In", 0.0, 0.0, 0.2617], ["In", 0.25, 0.25, 0.2617], ["In", 0.0, 0.5, 0.2617], ["In", 0.25, 0.75, 0.2617], ["In", 0.5, 0.0, 0.2617], ["In", 0.75, 0.25, 0.2617], ["In", 0.5, 0.5, 0.2617], ["In", 0.75, 0.75, 0.2617], ["P", 0.125, 0.375, 0.2181], ["P", 0.375, 0.125, 0.2181], ["P", 0.125, 0.875, 0.2181], ["P", 0.375, 0.625, 0.2181], ["P", 0.625, 0.375, 0.2181], ["P", 0.875, 0.125, 0.2181], ["P", 0.625, 0.875, 0.2181], ["P", 0.875, 0.625, 0.2181], ["In", 0.0, 0.25, 0.1745], ["In", 0.25, 0.0, 0.1745], ["In", 0.0, 0.75, 0.1745], ["In", 0.25, 0.5, 0.1745], ["In", 0.5, 0.25, 0.1745], ["In", 0.75, 0.0, 0.1745], ["In", 0.5, 0.75, 0.1745], ["In", 0.75, 0.5, 0.1745], ["P", 0.125, 0.125, 0.1309], ["P", 0.375, 0.375, 0.1309], ["P", 0.125, 0.625, 0.1309], ["P", 0.375, 0.875, 0.1309], ["P", 0.625, 0.125, 0.1309], ["P", 0.875, 0.375, 0.1309], ["P", 0.625, 0.625, 0.1309], ["P", 0.875, 0.875, 0.1309], ["In", 0.0015, 0.9947, 0.0849], ["In", 0.2528, 0.2495, 0.0895], ["In", 0.0026, 0.4999, 0.088], ["In", 0.2585, 0.745, 0.0862], ["In", 0.5126, 0.9839, 0.0864], ["In", 0.7542, 0.2447, 0.0873], ["In", 0.5042, 0.4966, 0.0871], ["In", 0.7491, 0.7535, 0.0849], ["P", 0.1474, 0.3914, 0.0493], ["P", 0.3904, 0.1284, 0.0518], ["P", 0.138, 0.8725, 0.0408], ["P", 0.3891, 0.6228, 0.0416], ["P", 0.6408, 0.3774, 0.0429], ["P", 0.8752, 0.1255, 0.0394], ["P", 0.6405, 0.8801, 0.0377], ["P", 0.8842, 0.6275, 0.0436], ["In", 0.0184, 0.2634, 0.012], ["In", 0.2484, 0.0332, 0.0079], ["In", 0.0247, 0.7307, 0.9981], ["In", 0.2797, 0.4986, 0.9937], ["In", 0.5022, 0.2617, 0.0046], ["In", 0.7451, 0.0625, 0.9809], ["In", 0.5417, 0.7223, 0.9983], ["In", 0.7781, 0.4919, 0.9984], ["O", 0.4671, 0.4473, 0.6871], ["O", 0.676, 0.0124, 0.4775], ["O", 0.026, 0.6535, 0.6001], ["O", 0.9038, 0.9651, 0.595], ["Si", 0.7683, 0.0226, 0.7773], ["Si", 0.2091, 0.9039, 0.8828], ["O", 0.1511, 0.1668, 0.9853], ["O", 0.8211, 0.5704, 0.8761], ["Si", 0.0503, 0.4758, 0.9548], ["O", 0.8682, 0.4387, 0.5539], ["O", 0.8437, 0.889, 0.4455], ["O", 0.9884, 0.8392, 0.9536], ["O", 0.858, 0.843, 0.887], ["O", 0.5646, 0.3231, 0.9365], ["O", 0.6029, 0.2669, 0.6315], ["Si", 0.4549, 0.487, 0.5291], ["O", 0.4136, 0.4361, 0.8519], ["O", 0.815, 0.2857, 0.607], ["Ta", 0.4525, 0.4226, 0.9069], ["O", 0.4666, 0.3515, 0.5298], ["O", 0.7702, 0.9171, 0.9518], ["O", 0.0507, 0.0119, 0.4863], ["Ta", 0.9286, 0.9633, 0.7202], ["Si", 0.8628, 0.8275, 0.9356], ["O", 0.0448, 0.6047, 0.6751], ["Ta", 0.7067, 0.2709, 0.8213], ["O", 0.2774, 0.9729, 0.6188], ["Si", 0.7657, 0.9059, 0.4848], ["O", 0.2077, 0.8058, 0.8498], ["O", 0.8956, 0.0113, 0.6688], ["Si", 0.0897, 0.7306, 0.5686], ["O", 0.7304, 0.087, 0.6238], ["O", 0.7634, 0.1287, 0.8086], ["O", 0.3459, 0.1081, 0.9548], ["O", 0.453, 0.9249, 0.9586], ["O", 0.6626, 0.9339, 0.8613], ["O", 0.4018, 0.2912, 0.7403], ["O", 0.6974, 0.592, 0.5356], ["O", 0.2184, 0.1585, 0.4848], ["O", 0.5178, 0.0635, 0.9016], ["O", 0.2644, 0.5774, 0.7113], ["O", 0.4722, 0.9134, 0.4876], ["Si", 0.816, 0.9852, 0.6317], ["O", 0.4575, 0.8542, 0.8846], ["Ta", 0.3448, 0.4421, 0.7252], ["O", 0.8452, 0.6783, 0.6435], ["O", 0.9677, 0.5615, 0.4891], ["O", 0.267, 0.8512, 0.9224], ["O", 0.3285, 0.7396, 0.495], ["O", 0.4795, 0.0884, 0.756], ["O", 0.2093, 0.1844, 0.7668], ["O", 0.1134, 0.5836, 0.9764], ["Si", 0.2636, 0.9151, 0.5748], ["O", 0.0349, 0.7747, 0.7874], ["O", 0.259, 0.7377, 0.7752], ["Si", 0.9553, 0.5522, 0.8707], ["O", 0.348, 0.3268, 0.9854], ["O", 0.4406, 0.714, 0.9485], ["O", 0.2725, 0.0223, 0.8679], ["Si", 0.5135, 0.9767, 0.7814], ["O", 0.5034, 0.5365, 0.5703], ["O", 0.7057, 0.2991, 0.8755], ["O", 0.8091, 0.7748, 0.5741], ["O", 0.1073, 0.1521, 0.8326], ["O", 0.9522, 0.412, 0.9804], ["O", 0.0261, 0.6574, 0.8522], ["Ta", 0.1531, 0.6899, 0.8174], ["Si", 0.5086, 0.221, 0.7545], ["O", 0.7182, 0.4337, 0.6824], ["O", 0.1814, 0.8115, 0.5892], ["Si", 0.7561, 0.7516, 0.6178], ["O", 0.4842, 0.0031, 0.8267], ["O", 0.9689, 0.4379, 0.7252], ["O", 0.0504, 0.0451, 0.7413], ["O", 0.5858, 0.9671, 0.5573], ["Si", 0.6332, 0.5752, 0.5793], ["Si", 0.1857, 0.0273, 0.4934], ["O", 0.5644, 0.2633, 0.7973], ["O", 0.5656, 0.1107, 0.9765], ["O", 0.0099, 0.511, 0.9116], ["Ta", 0.707, 0.5991, 0.9163], ["O", 0.3786, 0.8579, 0.558], ["O", 0.6485, 0.958, 0.7757], ["Si", 0.8281, 0.4192, 0.5993], ["Si", 0.4345, 0.8151, 0.5172], ["O", 0.5347, 0.5284, 0.4921], ["O", 0.64, 0.6838, 0.6082], ["O", 0.7121, 0.7811, 0.4888], ["O", 0.239, 0.5643, 0.8346], ["O", 0.7355, 0.5816, 0.4682], ["O", 0.8755, 0.939, 0.7832], ["O", 0.5733, 0.6843, 0.4459], ["O", 0.9214, 0.4753, 0.6276], ["Si", 0.7011, 0.3118, 0.9261], ["O", 0.8702, 0.5998, 0.7757], ["O", 0.1972, 0.3807, 0.7145], ["O", 0.3554, 0.2866, 0.9057], ["Si", 0.1428, 0.2513, 0.8019], ["Si", 0.4037, 0.8275, 0.9283], ["O", 0.8806, 0.8085, 0.7253], ["O", 0.212, 0.9938, 0.5403], ["O", 0.7394, 0.8726, 0.6389], ["Si", 0.1505, 0.0921, 0.8726], ["Ta", 0.9402, 0.4464, 0.7814], ["O", 0.3624, 0.508, 0.9373], ["O", 0.6618, 0.7302, 0.8879], ["O", 0.0913, 0.5552, 0.7721], ["Si", 0.6251, 0.6569, 0.4935], ["O", 0.0306, 0.3098, 0.7846], ["O", 0.841, 0.3697, 0.4715], ["Ta", 0.8827, 0.7579, 0.7802], ["O", 0.7709, 0.7741, 0.8202], ["Si", 0.4727, 0.0566, 0.947], ["O", 0.4157, 0.3284, 0.455], ["Si", 0.1853, 0.0673, 0.7459], ["Ta", 0.5994, 0.08, 0.5251], ["Ta", 0.2226, 0.9357, 0.6709], ["O", 0.1546, 0.6496, 0.5378], ["O", 0.3065, 0.8402, 0.7045], ["O", 0.7647, 0.2073, 0.9453], ["O", 0.8037, 0.0636, 0.733], ["O", 0.9702, 0.4567, 0.8367], ["Ta", 0.5978, 0.3518, 0.6797], ["O", 0.446, 0.8682, 0.7644], ["O", 0.1552, 0.3855, 0.9503], ["Si", 0.9589, 0.6036, 0.6381], ["O", 0.8351, 0.9452, 0.523], ["Si", 0.7023, 0.2078, 0.6053], ["O", 0.0781, 0.8989, 0.6804], ["O", 0.825, 0.695, 0.9435], ["O", 0.149, 0.1866, 0.906], ["Si", 0.247, 0.6286, 0.5046], ["O", 0.4575, 0.1429, 0.5073], ["O", 0.6465, 0.598, 0.9716], ["O", 0.2338, 0.0693, 0.6996], ["Si", 0.5302, 0.9619, 0.8693], ["O", 0.2313, 0.3439, 0.8184], ["O", 0.3652, 0.4846, 0.778], ["O", 0.0868, 0.9721, 0.8855], ["O", 0.5319, 0.7227, 0.5235], ["Si", 0.7404, 0.8204, 0.8644], ["O", 0.7018, 0.4743, 0.6006], ["O", 0.6189, 0.2473, 0.4792], ["O", 0.6085, 0.247, 0.7222], ["Si", 0.8909, 0.8756, 0.5592], ["Si", 0.3116, 0.4546, 0.8217], ["O", 0.1857, 0.6212, 0.4609], ["O", 0.3259, 0.5238, 0.518], ["Ta", 0.2489, 0.2508, 0.9452], ["O", 0.2439, 0.9593, 0.7663], ["O", 0.0051, 0.8138, 0.5444], ["Si", 0.4872, 0.272, 0.4913], ["O", 0.7585, 0.4341, 0.9372], ["O", 0.2543, 0.9457, 0.4623], ["O", 0.7916, 0.3689, 0.7916], ["Ta", 0.8337, 0.4962, 0.5029], ["Si", 0.3135, 0.8451, 0.7541], ["O", 0.5816, 0.5164, 0.8952], ["Ta", 0.1083, 0.5192, 0.7178], ["O", 0.6656, 0.19, 0.5592]]}, "structure_after_r2scan": {"lattice_angstrom": [[11.81, 0.0, 0.0], [0.0, 11.81, 0.0], [0.0, 0.0, 33.845]], "sites_fractional": [["In", 0.9839, 0.9828, 0.4332], ["In", 0.2638, 0.2421, 0.4383], ["In", 0.0299, 0.5284, 0.4393], ["In", 0.2486, 0.768, 0.4345], ["In", 0.4487, 0.992, 0.4441], ["In", 0.7477, 0.2692, 0.4347], ["In", 0.5013, 0.5067, 0.4308], ["In", 0.7261, 0.7328, 0.4232], ["P", 0.1293, 0.3737, 0.3995], ["P", 0.3713, 0.1202, 0.3899], ["P", 0.1154, 0.8719, 0.3888], ["P", 0.3655, 0.6302, 0.392], ["P", 0.6246, 0.3823, 0.3883], ["P", 0.8693, 0.1296, 0.3958], ["P", 0.6029, 0.8882, 0.3942], ["P", 0.8833, 0.6213, 0.3915], ["In", 0.9998, 0.2513, 0.3513], ["In", 0.2465, 0.996, 0.3474], ["In", 0.9962, 0.7465, 0.3461], ["In", 0.2465, 0.4978, 0.3496], ["In", 0.4998, 0.2485, 0.3484], ["In", 0.7435, 0.9993, 0.3509], ["In", 0.4981, 0.7517, 0.349], ["In", 0.7548, 0.5016, 0.3471], ["P", 0.125, 0.125, 0.3053], ["P", 0.375, 0.375, 0.3053], ["P", 0.125, 0.625, 0.3053], ["P", 0.375, 0.875, 0.3053], ["P", 0.625, 0.125, 0.3053], ["P", 0.875, 0.375, 0.3053], ["P", 0.625, 0.625, 0.3053], ["P", 0.875, 0.875, 0.3053], ["In", 0.0, 0.0, 0.2617], ["In", 0.25, 0.25, 0.2617], ["In", 0.0, 0.5, 0.2617], ["In", 0.25, 0.75, 0.2617], ["In", 0.5, 0.0, 0.2617], ["In", 0.75, 0.25, 0.2617], ["In", 0.5, 0.5, 0.2617], ["In", 0.75, 0.75, 0.2617], ["P", 0.125, 0.375, 0.2181], ["P", 0.375, 0.125, 0.2181], ["P", 0.125, 0.875, 0.2181], ["P", 0.375, 0.625, 0.2181], ["P", 0.625, 0.375, 0.2181], ["P", 0.875, 0.125, 0.2181], ["P", 0.625, 0.875, 0.2181], ["P", 0.875, 0.625, 0.2181], ["In", 0.0, 0.25, 0.1745], ["In", 0.25, 0.0, 0.1745], ["In", 0.0, 0.75, 0.1745], ["In", 0.25, 0.5, 0.1745], ["In", 0.5, 0.25, 0.1745], ["In", 0.75, 0.0, 0.1745], ["In", 0.5, 0.75, 0.1745], ["In", 0.75, 0.5, 0.1745], ["P", 0.125, 0.125, 0.1309], ["P", 0.375, 0.375, 0.1309], ["P", 0.125, 0.625, 0.1309], ["P", 0.375, 0.875, 0.1309], ["P", 0.625, 0.125, 0.1309], ["P", 0.875, 0.375, 0.1309], ["P", 0.625, 0.625, 0.1309], ["P", 0.875, 0.875, 0.1309], ["In", 1.0, 0.9952, 0.0851], ["In", 0.2514, 0.2503, 0.0897], ["In", 0.9988, 0.5031, 0.0884], ["In", 0.2568, 0.7456, 0.0866], ["In", 0.511, 0.9853, 0.0867], ["In", 0.7528, 0.2447, 0.0874], ["In", 0.5034, 0.4965, 0.0871], ["In", 0.7468, 0.7556, 0.085], ["P", 0.1417, 0.3913, 0.0502], ["P", 0.3868, 0.1271, 0.0521], ["P", 0.1328, 0.8691, 0.0409], ["P", 0.3836, 0.6213, 0.0423], ["P", 0.6341, 0.3726, 0.0429], ["P", 0.8696, 0.121, 0.0398], ["P", 0.636, 0.8809, 0.0373], ["P", 0.877, 0.6263, 0.0441], ["In", 0.0105, 0.2625, 0.0141], ["In", 0.244, 0.0296, 0.0098], ["In", 0.0167, 0.728, 0.9989], ["In", 0.2699, 0.4954, 0.9954], ["In", 0.4938, 0.2584, 0.0033], ["In", 0.7318, 0.0544, 0.9834], ["In", 0.5337, 0.7216, 0.9991], ["In", 0.7698, 0.4878, 0.9995], ["O", 0.4511, 0.4318, 0.6879], ["O", 0.6913, 0.998, 0.4857], ["O", 0.0264, 0.6283, 0.6028], ["O", 0.8917, 0.9472, 0.5972], ["Si", 0.7533, 0.0116, 0.7785], ["Si", 0.1945, 0.8909, 0.8832], ["O", 0.1445, 0.164, 0.9894], ["O", 0.807, 0.5646, 0.878], ["Si", 0.0381, 0.4715, 0.956], ["O", 0.8559, 0.4081, 0.5513], ["O", 0.8458, 0.877, 0.4459], ["O", 0.9764, 0.8339, 0.9544], ["O", 0.8443, 0.8351, 0.8879], ["O", 0.549, 0.3192, 0.9388], ["O", 0.5856, 0.2474, 0.6321], ["Si", 0.4495, 0.4642, 0.5281], ["O", 0.3992, 0.4295, 0.8524], ["O", 0.7943, 0.2593, 0.6046], ["Ta", 0.4363, 0.4179, 0.9075], ["O", 0.4583, 0.3277, 0.5277], ["O", 0.7594, 0.9113, 0.9529], ["O", 0.0695, 0.9747, 0.4846], ["Ta", 0.9116, 0.9529, 0.7207], ["Si", 0.8508, 0.8211, 0.9364], ["O", 0.0239, 0.5785, 0.6761], ["Ta", 0.6876, 0.2574, 0.823], ["O", 0.2703, 0.966, 0.6197], ["Si", 0.7756, 0.8863, 0.4867], ["O", 0.1906, 0.7939, 0.8498], ["O", 0.8742, 0.9971, 0.6698], ["Si", 0.0942, 0.7095, 0.5736], ["O", 0.7098, 0.0653, 0.6249], ["O", 0.7465, 0.1159, 0.8109], ["O", 0.3353, 0.1044, 0.9562], ["O", 0.4352, 0.9183, 0.9591], ["O", 0.6493, 0.9259, 0.8623], ["O", 0.3818, 0.2777, 0.7425], ["O", 0.6952, 0.573, 0.5361], ["O", 0.2246, 0.1394, 0.4851], ["O", 0.5049, 0.0559, 0.9021], ["O", 0.2446, 0.5625, 0.7127], ["O", 0.4767, 0.9122, 0.5007], ["Si", 0.7981, 0.9654, 0.6319], ["O", 0.4444, 0.8475, 0.8851], ["Ta", 0.3286, 0.428, 0.7254], ["O", 0.8339, 0.6522, 0.6425], ["O", 0.9607, 0.5631, 0.4944], ["O", 0.2532, 0.8366, 0.9225], ["O", 0.3299, 0.7309, 0.4997], ["O", 0.4637, 0.0759, 0.7557], ["O", 0.1926, 0.1703, 0.7693], ["O", 0.1027, 0.578, 0.9777], ["Si", 0.2652, 0.8945, 0.5782], ["O", 0.0163, 0.7621, 0.7874], ["O", 0.2421, 0.7266, 0.7751], ["Si", 0.9401, 0.5435, 0.8718], ["O", 0.3353, 0.3233, 0.9872], ["O", 0.432, 0.7076, 0.9494], ["O", 0.2588, 0.01, 0.8694], ["Si", 0.4985, 0.9662, 0.7817], ["O", 0.4969, 0.5123, 0.5699], ["O", 0.6857, 0.2866, 0.8773], ["O", 0.8083, 0.7538, 0.5748], ["O", 0.0929, 0.144, 0.8362], ["O", 0.94, 0.4112, 0.9829], ["O", 0.0111, 0.6472, 0.8526], ["Ta", 0.1363, 0.6779, 0.817], ["Si", 0.4914, 0.2091, 0.7549], ["O", 0.7036, 0.4178, 0.6833], ["O", 0.1838, 0.7925, 0.5956], ["Si", 0.7474, 0.7298, 0.617], ["O", 0.4712, 0.9969, 0.827], ["O", 0.9516, 0.4187, 0.7279], ["O", 0.0331, 0.0346, 0.743], ["O", 0.6101, 0.9273, 0.5628], ["Si", 0.6261, 0.5543, 0.5781], ["Si", 0.1992, 0.0069, 0.493], ["O", 0.5464, 0.2492, 0.7982], ["O", 0.5525, 0.1005, 0.9776], ["O", 0.9956, 0.5069, 0.9132], ["Ta", 0.6933, 0.593, 0.9181], ["O", 0.3836, 0.8331, 0.5662], ["O", 0.6335, 0.9463, 0.7764], ["Si", 0.8152, 0.3922, 0.5964], ["Si", 0.4369, 0.797, 0.5237], ["O", 0.5312, 0.5122, 0.493], ["O", 0.6311, 0.663, 0.6073], ["O", 0.7148, 0.7645, 0.4899], ["O", 0.2228, 0.5534, 0.8349], ["O", 0.7292, 0.5615, 0.4681], ["O", 0.8595, 0.927, 0.7845], ["O", 0.568, 0.6715, 0.4483], ["O", 0.9098, 0.4479, 0.6251], ["Si", 0.6857, 0.3055, 0.9275], ["O", 0.8531, 0.5866, 0.777], ["O", 0.1812, 0.3643, 0.7161], ["O", 0.3421, 0.2806, 0.9072], ["Si", 0.1282, 0.2395, 0.8041], ["Si", 0.3906, 0.8188, 0.9284], ["O", 0.8611, 0.7991, 0.7259], ["O", 0.2263, 0.9665, 0.5396], ["O", 0.7292, 0.8484, 0.6398], ["Si", 0.1374, 0.0801, 0.8751], ["Ta", 0.9216, 0.4328, 0.7834], ["O", 0.3458, 0.5032, 0.9377], ["O", 0.6478, 0.724, 0.8898], ["O", 0.0737, 0.5417, 0.7735], ["Si", 0.6252, 0.6396, 0.4939], ["O", 0.0152, 0.2986, 0.7879], ["O", 0.8638, 0.3675, 0.4657], ["Ta", 0.8643, 0.7455, 0.7802], ["O", 0.756, 0.7628, 0.8215], ["Si", 0.4597, 0.0493, 0.9474], ["O", 0.4211, 0.3229, 0.4526], ["Si", 0.168, 0.0555, 0.7468], ["Ta", 0.5893, 0.0313, 0.5274], ["Ta", 0.2084, 0.9256, 0.6711], ["O", 0.1631, 0.6332, 0.5428], ["O", 0.2916, 0.8323, 0.7055], ["O", 0.7474, 0.2043, 0.9494], ["O", 0.7889, 0.0558, 0.7348], ["O", 0.9521, 0.4452, 0.8389], ["Ta", 0.5825, 0.3379, 0.6789], ["O", 0.429, 0.8565, 0.7667], ["O", 0.1383, 0.3767, 0.9516], ["Si", 0.946, 0.576, 0.637], ["O", 0.8547, 0.9192, 0.523], ["Si", 0.6791, 0.1839, 0.6044], ["O", 0.0638, 0.8912, 0.6821], ["O", 0.8121, 0.6893, 0.9452], ["O", 0.1375, 0.1711, 0.9098], ["Si", 0.2479, 0.6182, 0.5066], ["O", 0.4738, 0.1256, 0.4917], ["O", 0.6364, 0.5929, 0.9739], ["O", 0.2185, 0.0575, 0.7009], ["Si", 0.5168, 0.9549, 0.8695], ["O", 0.2172, 0.3326, 0.8204], ["O", 0.3496, 0.4724, 0.7783], ["O", 0.0734, 0.9601, 0.8874], ["O", 0.5352, 0.7055, 0.5258], ["Si", 0.7265, 0.812, 0.8653], ["O", 0.6925, 0.4534, 0.6005], ["O", 0.6338, 0.2735, 0.4803], ["O", 0.5899, 0.2369, 0.7227], ["Si", 0.8929, 0.8545, 0.562], ["Si", 0.2968, 0.4442, 0.822], ["O", 0.1799, 0.6172, 0.4645], ["O", 0.3223, 0.5073, 0.5171], ["Ta", 0.2362, 0.2454, 0.9469], ["O", 0.2267, 0.9479, 0.7679], ["O", 0.0121, 0.7971, 0.5514], ["Si", 0.4995, 0.2634, 0.487], ["O", 0.7442, 0.4279, 0.9379], ["O", 0.2807, 0.9322, 0.4613], ["O", 0.7742, 0.3566, 0.7945], ["Ta", 0.8313, 0.4814, 0.5016], ["Si", 0.2972, 0.8353, 0.7547], ["O", 0.5656, 0.5121, 0.8976], ["Ta", 0.0904, 0.5006, 0.7192], ["O", 0.6312, 0.1593, 0.5601]]}, "definitions": "The barrier for holes is the channel's valence edge less the insulator's, and that for electrons is the insulator's conduction edge less the channel's. By our own rule, the glass's valence edge passes over one filled level for every 20 anions, which in oxides usually puts it 0.2 to 0.7 eV under the highest, and with nitrogen can put it further. Its conduction edge passes over up to as many empty levels that are spread over fewer than ten atoms.", "run_times": ["r²SCAN and HSE06 on the channel's crystal in our DFT code (8 atoms): 28 s on 16 vCPUs (AMD EPYC).", "melt, quench and vibrations of the glass with PET-MAD, 6 runs (107 atoms): 2,480 to 3,565 s each on 4 vCPUs (AMD EPYC).", "r²SCAN relaxation of the glass in our DFT code, 6 runs (107 atoms): 156 to 542 s each on 16 vCPUs (Intel Xeon).", "levels of the glass in our DFT code, once with HSE06 and twice with dielectric-dependent PBE0, 6 runs (107 atoms): 221 to 719 s each on 16 vCPUs (AMD EPYC, Intel Xeon).", "melt and quench of the insulator on the channel with PET-MAD, 10 runs (248 atoms): 634 to 2,780 s each on 16 vCPUs (AMD EPYC, Intel Xeon).", "r²SCAN relaxation of the stack in our DFT code, 10 runs (248 atoms): 253 to 411 s each on 16 vCPUs (AMD EPYC, Intel Xeon)."]}